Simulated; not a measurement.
{"formula": "VPd4Au", "space_group": "Pmmm", "property": "orbital make-up of the electronic states", "method": {"name": "r²SCAN, with Löwdin's projections of the states", "program": "our DFT code", "known_error": "In our tests on 61 crystals, our DFT code and VASP agreed within 0.05 eV on a centre and 1 point on a share nine times in ten, but another choice of orbitals often changes a share by 10 to 60% of itself, and typically moves a centre by 0.1 eV, or by 0.3 for an early metal's d and 0.7 for a metal's p."}, "notes": ["Our DFT code projects the states on free atoms' orbitals, made orthogonal by Löwdin's method, and our own script averages over energy, so counts and shares are approximate.", "A shell's centre is the mean energy of the middle 80% of its filled states, over all its element's atoms, and its marks are the means around their 10% and 90% points. Its count includes its share of the bonds, so a formally empty shell has one too.", "Energies are from the Fermi level, and states are counted down to −12 eV, or −17 for V 3d. A shell may have gaps between its marks, so its centre is a mean and needn't be a level. Weight in a distant band can pull a mark far out, and the centre too.", "Densities of states are of both spins, and are converged to about 5%, except beside narrow peaks and in dips. Those at the Fermi level are averaged over about 0.1 eV, so beside a steep edge they take in its tail.", "The rest of the states lies in shells that aren't named, such as most elements' outer s, or in no orbital, as between the atoms. Most metals' empty p shells aren't projected on, so their neighbours' counts and shares take in part of that weight.", "These states are calculated without spin–orbit coupling, which would split Au 5d.", "The remaining notes are on the crystal's structure and ground state.", "r²SCAN can give a metal moments that are too large, or that the real one lacks, and can choose the wrong order."], "structure": {"cell": {"a": 2.788, "b": 3.911, "c": 8.299}, "sites": [["V", "1a", 0, 0, 0], ["Pd", "2q", 0, 0, 0.3215], ["Pd", "2t", 0.5, 0.5, 0.1584], ["Au", "1h", 0.5, 0.5, 0.5]], "relaxed_in": "r²SCAN", "starting_structure": "a calculated one from the Alexandria database"}, "values": {"filled_shells": {"V 3d": {"electrons_per_atom": 3.7, "centre_eV": -1.92, "lower_mark_eV": -4.5, "upper_mark_eV": -0.3}, "Pd 4d": {"electrons_per_atom": 9.3, "centre_eV": -2.83, "lower_mark_eV": -5.0, "upper_mark_eV": -0.8}, "Au 5d": {"electrons_per_atom": 9.7, "centre_eV": -4.26, "lower_mark_eV": -5.8, "upper_mark_eV": -1.7}}, "states_at_the_fermi_level_per_eV_per_atom": 0.59, "mean_states_per_eV_per_atom_in_ranges_from_the_fermi_level": {"−1.5 to 0 eV": 1.29, "−0.3 to 0 eV": 0.61, "0 to 0.3 eV": 0.74, "0 to 1.5 eV": 0.62}, "shares_at_the_fermi_level_percent": {"Pd 4d": 40, "V 3d": 39, "Au 5d": 5, "the rest": 16}, "states_at_the_fermi_level_per_eV_per_atom_of_its_element": {"V 3d": 1.39, "Pd 4d": 0.36, "Au 5d": 0.16}}, "ground_state": {"method": "r²SCAN", "program": "our DFT code", "energy_above_hull_meV_per_atom": 15, "magnetic_order": "antiferromagnetic"}, "notes_on_the_results": {"notes": ["Within 1.5 eV of the Fermi level the density of states, per eV and atom and averaged over about 0.1 eV, is highest (1.72) at −0.70 eV. Within 1.5 eV of the Fermi level it is lowest (0.45) at +0.55 eV."]}, "run_times": {"this_property": ["Our DFT code, r²SCAN single point with density of states (12 atoms, 320 k-points, 1,800-point k-mesh for the density of states, spin-polarised): 55 s on 16 vCPUs (AMD EPYC)."]}}